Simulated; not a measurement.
{"formula": "CoNbTe5", "space_group": "Cmcm", "property": "relaxed structure and formation energy", "method": {"name": "r²SCAN+rVV10", "program": "dft", "known_error": "On layered crystals in our tests, it missed measured formation enthalpies by 0.08 eV per atom and volumes by 1.9% on average. Its competing phases and elements may have used any of our builds. Put on one zero, their energies agreed within 0.13 meV per atom in nine of ten, but about one magnetic run in fifty ended in another state."}, "notes": ["A learned potential took the relaxation's first steps, and DFT finished it. No distortion of lower symmetry was looked for, except any that an order of spins or orbitals brings, so the crystal may be unstable against one.", "The values with spin–orbit coupling rest on a further run, with no atom moved. All the others leave it out.", "The hull is built from a list of measured and predicted phases of these elements, in the same method. Most of those were relaxed by a learned potential and then loosely by DFT, which in a few left the potential's cell as it was.", "In our tests the cohesive energies of 22 transition metals missed by 0.4 eV per atom on average, and a compound carries its elements' errors in proportion.", "The states at the Fermi level are averaged over about 0.1 eV.", "A label such as Te1 counts that element's sites, in the structure's order.", "The formation energy is relative to ferromagnetic fcc Co (lower in r²SCAN+rVV10 than its usual form), bcc Nb and trigonal Te.", "Our list of phases has no other structure of this formula, so none was compared."], "values": {"formation_energy_eV_per_atom": -0.307, "energy_above_hull_meV_per_atom": 29, "cohesive_energy_eV_per_atom": 3.78, "band_gap_eV": 0.0, "states_at_fermi_level_per_eV_per_atom": 0.41, "unenhanced_sommerfeld_coefficient_mJ_per_K2_per_mol_of_atoms": 0.97, "density_g_per_cm3": 7.21, "volume_Å3_per_atom": 25.99, "magnetic_order": "none", "formation_energy_with_spin_orbit_eV_per_atom": -0.306, "band_gap_with_spin_orbit_eV": 0.0, "states_at_fermi_level_with_spin_orbit_per_eV_per_atom": 0.41, "dimensions_of_bonding": 2, "is_polar": false, "nearest_neighbours_Å": {"Co–Te": 2.51, "Nb–Te": 2.79}, "neighbours": {"Co": "6 Te (2 at 2.51 and 4 at 2.55 Å) [CoTe₆ octahedron, angles 85 to 95°]", "Nb": "8 Te (2 at 2.79, 4 at 2.87 and 2 at 2.99 Å)", "Te1": "2 Nb at 2.79 Å (81° apart)", "Te2": "1 Co at 2.51 Å and 2 Nb at 2.87 Å", "Te3": "2 Co at 2.55 Å (91° apart) and 1 Nb at 2.99 Å"}, "shortest_distances_of_other_pairs_Å": {"Co–Co": 3.62, "Nb–Nb": 3.62}, "lowest_mixture_of_other_formulas": [{"formula": "CoTe2", "space_group": "Pnnm", "share_of_atoms": 0.429, "formation_energy_eV_per_atom": -0.192, "structure_is_from": "the Materials Project"}, {"formula": "NbTe4", "space_group": "P4/ncc", "share_of_atoms": 0.357, "formation_energy_eV_per_atom": -0.385, "structure_is_from": "the Materials Project"}, {"formula": "NbTe2", "space_group": "C2/m", "share_of_atoms": 0.214, "formation_energy_eV_per_atom": -0.547, "structure_is_from": "the Materials Project"}], "energy_above_that_mixture_meV_per_atom": 29}, "structure": {"cell": {"a": 3.622, "b": 13.152, "c": 15.273}, "sites": [["Co", "4a", 0, 0, 0], ["Nb", "4c", 0, 0.4838, 0.25], ["Te", "4c", 0, 0.8224, 0.25], ["Te", "8f", 0, 0.0968, 0.1416], ["Te", "8f", 0, 0.3916, 0.0712]], "relaxed_in": "r²SCAN+rVV10", "before_relaxation": {"source": "a guess, made by putting other elements into another crystal's structure, and relaxing or resizing it with learned potentials", "space_group": "Cmcm", "cell": {"a": 3.648, "b": 13.64, "c": 15.189}, "sites": [["Co", "4a", 0, 0, 0], ["Nb", "4c", 0, 0.493, 0.25], ["Te", "4c", 0, 0.835, 0.25], ["Te", "8f", 0, 0.1014, 0.1396], ["Te", "8f", 0, 0.3981, 0.0735]]}}, "notes_on_the_results": {"notes": ["Through its 6 Te, Co shares edges with 2 Co and 4 Nb. Through its 8 Te, Nb shares faces with 2 Nb, and edges with 4 Co.", "The strongest bonds, judged by their lengths, form layers, and the shortest contact between those is Te–Te at 3.85 Å.", "No lower state came from starting with parallel or opposed spins."]}, "run_times": {"relaxation_and_ground_state": ["The learned potential PET-OMat, first guess at the structure, which DFT may not use (14 atoms): 10 s on 4 vCPUs (Intel Xeon).", "r²SCAN+rVV10 single point, 2 runs (14 atoms): 15 s (96 k-points, light settings) and 36 s (40 k-points, spin-polarised) on 4 vCPUs (AMD EPYC).", "r²SCAN+rVV10 single point, 13 runs (spin-polarised, light settings): from 12 s (14 atoms, 96 k-points) to 60 s (28 atoms, 48 k-points) on 16 vCPUs (AMD EPYC), summing to 5.5 min.", "r²SCAN+rVV10 relaxation, 6 runs: from 28 s (14 atoms, 324 k-points, 5 steps) to 2.4 min (28 atoms, 60 k-points, spin-polarised, 9 steps) on 16 vCPUs (AMD EPYC), summing to 7.0 min.", "r²SCAN+rVV10 single point with band energies (14 atoms, 225 k-points, bands at 150 k-points): 29 s on 16 vCPUs (AMD EPYC).", "r²SCAN+rVV10 single point with density of states (14 atoms, 54 k-points, 432-point k-mesh for the density of states): 15 s on 16 vCPUs (AMD EPYC).", "r²SCAN+rVV10+SOC single point with density of states (14 atoms, 54 k-points, 432-point k-mesh for the density of states): 51 s on 16 vCPUs (AMD EPYC).", "Together these used 3.8 vCPU-hours."]}}